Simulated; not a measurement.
{"formula": "Au2Ga3Al", "space_group": "P-4m2", "property": "Mössbauer parameters", "of": {"nucleus": "197Au"}, "method": {"name": "r²SCAN", "program": "dft", "known_error": "Those of linear gold(I) were 11 to 38% too small, and those of square-planar gold(III) up to 1.9 mm/s off, most of all where the measured one is near zero."}, "notes": ["Spin–orbit coupling is left out, which can move the gradients at and beside Au. In our tests it moved some heavy elements' by next to nothing, and Bi's in Bi₂Se₃ by over half.", "The line was fitted to shifts from −1.47 to +2.45 mm/s, so one outside that range may be further off."], "values": {"sites": {"Au": {"isomer_shift_mm_per_s": null, "quadrupole_splitting_mm_per_s": -0.16, "Vzz_1e21_V_per_m2": -1.48, "asymmetry": 0.3, "Vzz_axis": "at right angles to c"}}}, "structure": {"cell": {"a": 4.295, "c": 6.038}, "sites": [["Au", "2g", 0, 0.5, 0.2567], ["Ga", "1a", 0, 0, 0], ["Ga", "1b", 0.5, 0.5, 0], ["Ga", "1c", 0.5, 0.5, 0.5], ["Al", "1d", 0, 0, 0.5]], "relaxed_in": "r²SCAN", "starting_structure": "a calculated one from the Open Quantum Materials Database"}, "ground_state": {"method": "r²SCAN", "program": "dft", "energy_above_hull_meV_per_atom": 4, "magnetic_order": "none"}, "notes_on_the_results": {"notes": ["The parameters are for atoms at rest. Velocities are for the γ ray of 77.3 keV. The splitting has the sign of eQVzz, for the ground level's tabulated quadrupole moment Q of +547 mb (Stone, IAEA, INDC(NDS)-0833, 2021).", "At Au the isomer shift comes out as +4.78 mm/s.", "At Au, a coarser mesh of k-points changes the quadrupole splitting by 0.01 mm/s.", "By Löwdin's projections in the DFT code, Au's d orbitals hold 9.49 electrons, and dxy + dx²−y² − (dxz + dyz)/2 − dz² is 0.00, with z along the axis of Vzz. These counts move charge from anions to cations, so they compare only between sites with like neighbours, and to about 0.03 electron. A positive imbalance makes Vzz more positive, but uneven p orbitals, which aren't counted, often outweigh it.", "The isomer shift is against a source in Pt, from the density at the nucleus by a straight line that is fitted to the measured shifts of 12 sites. It misses those by nearly a fifth of their range, so the shift isn't given as a value."]}, "run_times": {"this_property": ["r²SCAN single point with electric field gradients (6 atoms, 3,528 k-points): 73 s on 4 vCPUs (Intel Xeon).", "r²SCAN single point with electric field gradients on a coarser k-mesh as a check (6 atoms, 1,694 k-points): 18 s on 4 vCPUs (Intel Xeon).", "r²SCAN single point (6 atoms, 768 k-points): 17 s on 4 vCPUs (AMD EPYC).", "Together these used 7.2 vCPU-minutes."]}}